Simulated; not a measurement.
{"formula": "Ca2SnI6", "space_group": "P-31m", "property": "lattice thermal conductivity", "of": {"temperature_K": 600}, "method": {"name": "the phonons' Boltzmann equation with three-phonon, four-phonon and isotope scattering, and wave-like tunnelling between branches, on forces from r²SCAN+rVV10", "program": "The DFT code, phono3py 4.13 and FourPhonon 1.3, with our own scripts for the force constants", "known_error": "In our tests near 300 K, some in PBEsol, crystals that were too anharmonic for this method or had imaginary modes came out at 0.3 to 4 times the measured value."}, "notes": ["The crystal is taken as perfectly ordered, and any mixing of its elements on one kind of site, as in a solid solution, would usually lower the conductivity, and greatly if their masses differ widely.", "Wavevectors q are in the reciprocal axes of the conventional cell.", "The values leave out spin–orbit coupling.", "The remaining notes are on the crystal's structure and ground state.", "The gap of a halide in r²SCAN+rVV10 is typically 25 to 35% too narrow, by our tests.", "With spin–orbit coupling a gap in r²SCAN+rVV10 is usually too narrow, so it needn't be nearer the real one than the gap without."], "caution": "Some of these results are doubtful; see the notes after them.", "structure": {"cell": {"a": 7.774, "c": 6.957}, "sites": [["Ca", "2c", "1/3", "2/3", 0], ["Sn", "1a", 0, 0, 0], ["I", "6k", 0.3384, 0, 0.2565]], "relaxed_in": "r²SCAN+rVV10", "starting_structure": "a calculated one from the Alexandria database"}, "values": {"conductivity_W_per_m_K": null}, "ground_state": {"method": "r²SCAN+rVV10", "program": "dft", "energy_above_hull_meV_per_atom": 0, "magnetic_order": "none"}, "notes_on_the_results": {"notes": ["The conductivity isn't settled, since in displacements as large as thermal motion's at 600 K the cubic forces are 37.0% of the harmonic ones, and we trust force constants of the lattice at rest only up to 30%. Its phonons' widths are on average 6.9% of their frequencies. The fitted force constants give no imaginary phonon.", "The solution itself came to 0.50 W/(m K), as a mean over directions. That and the figures below may be far off, and count as no values. In our tests, crystals that were too anharmonic mostly came out at 0.4 to 0.9 times their measured conductivities, but CuI at 4 times. The force constants were fitted to the forces in 100 randomly displaced supercells, with Born charges found by perturbation theory with r²SCAN.", "By direction, the solution came to 0.63 W/(m K) in the plane of a and b, and 0.23 along c. Across weak bonds the value is the least sure: in three layered crystals, other random supercells moved it by 11 to 24%, and the ratio of the best direction to the worst by up to 37%.", "The heat capacity is 1.02 MJ/(m³ K). In displacements as large as classical thermal motion's, the cubic forces are 37% of the harmonic ones. The strongest bonds set that figure, which says little of a loosely held atom. Over all the modes, most of which carry little heat, the phonons' widths are on average 6.9% of their frequencies, and would be 4.1% without four-phonon scattering. Four-phonon collisions make 26% of the scattering of those that carry the heat.", "Half of the heat is carried by phonons below 26 cm⁻¹, and nine tenths below 56, in a spectrum that reaches 209 and whose widest gap runs from 116 to 158. Half is carried by free paths of over 7.0 nm, in modes that hold 2.5% of the heat capacity. Half is carried by phonons that are faster than 1.2 km/s, and half by those that live longer than 5.0 ps. These medians follow whichever modes still carry the heat, so more scattering can raise them. Those figures are of the mean over directions. In the worst one, half of the heat is carried by modes that hold 0.64% of the heat capacity, and the carriers' velocities have a median component that way of 0.75 km/s, and their lifetimes a median of 7.4 ps. In the best, those are 1.7%, 1.0 km/s and 4.6 ps.", "By frequency, in steps of 10 cm⁻¹ from zero, the shares of the heat are 10, 23, 23, 17, 10, 8, 2 and 1%, with 5% above 80. By branch, counted from the lowest at each wavevector, the first 6 carry 19, 25, 23, 5, 5 and 7%, and the other 21 together 17%.", "These are the 8 modes with the largest shares of the heat on this mesh of 1,331 wavevectors, each with its number of equivalent wavevectors, its frequency, speed and lifetime, and their joint share: branch 3 at q = (1/11, 0, 0), ×6, 12 cm⁻¹, 2.6 km/s, 28 ps, 4.3%; branch 3 at q = (1/11, 0, 1/11), ×12, 14 cm⁻¹, 2.4 km/s, 12 ps, 2.6%; branch 2 at q = (1/11, 0, 1/11), ×12, 9 cm⁻¹, 1.6 km/s, 25 ps, 2.5%; branch 1 at q = (1/11, 0, 1/11), ×12, 8 cm⁻¹, 1.3 km/s, 32 ps, 2.2%; branch 2 at q = (1/11, 0, 0), ×6, 8 cm⁻¹, 1.7 km/s, 26 ps, 1.7%; branch 3 at q = (1/11, 1/11, 0), ×6, 20 cm⁻¹, 2.6 km/s, 11 ps, 1.3%; branch 1 at q = (1/11, 0, 0), ×6, 5 cm⁻¹, 1.0 km/s, 49 ps, 1.2%; branch 3 at q = (1/11, 1/11, 1/11), ×6, 20 cm⁻¹, 2.4 km/s, 12 ps, 1.1%. The modes nearest Γ also stand for the longer waves that the mesh misses, so their shares, and those of the lowest frequencies, depend on the mesh. The four-phonon rates are sampled at random, so the lifetime and share of a mode that is scattered mostly that way can be far off.", "It would be 33% higher without four-phonon scattering, the same with one isotope of each element, and 1% lower by relaxation times, which treat every collision as resisting the flow. Tunnelling between modes gives 19% of it, or 0.09 W/(m K), which is left out of the shares of the heat above. Our own correction for the longest sound waves, which phono3py's mesh samples poorly, gives 6% of the conductivity. In grains of 100 nm, whose walls scatter every phonon, it is 0.45 W/(m K), or 90% as much. That includes 0.09 W/(m K) of tunnelling, which was calculated again with the walls' scattering added to the modes' widths. Of the heat in those grains, tunnelling aside, half is carried below 29 cm⁻¹ and nine tenths below 58, and the lowest three branches carry 63%. With tunnelling, the conductivity within such a grain is 0.57 W/(m K) along a, 0.57 along b and 0.20 along c. Tunnelling isn't calculated again for the mean values without four-phonon scattering and with one isotope of each element, but is held at 0.09 W/(m K).", "By the fitted force constants, the lowest optical mode at Γ is 30 cm⁻¹, with 77% of its kinetic energy on I and 18% on Sn; and the lowest mode of the waves that double the cell, at A, is 18 cm⁻¹, moving the atoms mostly perpendicular to c, with 77% of its kinetic energy on I and 14% on Sn. Under 40 cm⁻¹ the fit can be off by tens of cm⁻¹, and can hide a weak instability. A mode can be low because its atoms are heavy, so these shares needn't show which atom is held most loosely.", "At 600 K its phonons are strongly damped. Heat then also shifts their frequencies, which is left out, and can change the value by a third or more.", "A separate calculation of its harmonic spectrum, by frozen waves, found no imaginary mode at its own wavevectors."]}, "run_times": {"this_property": ["Drawing of randomly displaced supercells: 1 s on 4 vCPUs (Intel Xeon).", "r²SCAN+rVV10 single point, 86 runs: from 7 s to 31 s (both of those: 45 atoms, 2 k-points) on 16 vCPUs, summing to 22 min.", "r²SCAN+rVV10 single point, 18 runs: from 21 s (27 atoms, 2 k-points) to 42 s (27 atoms, 4 k-points) on 4 vCPUs (Intel Xeon), summing to 9.5 min.", "r²SCAN DFPT permittivity and Born charges with their ground state (9 atoms, 36 k-points, further k-points of its own for the field's response): 18 s on 16 vCPUs (Intel Xeon).", "phono3py and FourPhonon, phonon Boltzmann transport with three-phonon scattering and randomly sampled four-phonon processes, after a fit of force constants to given forces (9 atoms, 1,331 three-phonon q-points): 4.7 min on 16 vCPUs (AMD EPYC).", "Together these used 7.7 vCPU-hours."]}}